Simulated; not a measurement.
{"formula": "Cd4ZnSe5", "space_group": "R3m", "property": "point defect", "of": {"defect": "F on Se's site", "site": ["Se", "3a", 0, 0, 0.6485]}, "method": {"name": "r²SCAN+rVV10 supercell at one k-point, searched from several starting structures in PBEsol, corrected for its size, and set against HSE06's band edges", "program": "VASP 6.6.1, with our DFT code for the band edges and the permittivity, and pydefect 0.10.1 for the correction"}, "caution": "Some of these results are doubtful; see the notes after them.", "values": {"host_band_gap_eV": 1.57, "stable_charges": [1, -1], "further_charges_may_be_stable": true, "transition_levels": [{"charges": "+1/-1", "above_valence_band_eV": 1.47, "below_conduction_band_eV": 0.1}], "formation_energy_with_fermi_level_at_valence_band_top_eV": {"+1": -0.09, "-1": 2.85}, "formation_energy_with_fermi_level_in_mid_gap_eV": 0.7, "growth_for_these_energies": {"favours_the_defect": "most", "chemical_potentials_from_elements_at_0_K_eV": {"F": -3.83, "Se": -1.45}, "in_equilibrium_with": ["the phases into which the crystal would decompose, in its place", "elemental Cd", "solid CdSe from the Materials Project", "solid ZnSe from the Materials Project", "solid ZnF₂ from the Materials Project"]}}, "structure": {"cell": {"a": 4.24, "c": 52.336}, "sites": [["Cd", "3a", 0, 0, 0], ["Cd", "3a", 0, 0, 0.1965], ["Cd", "3a", 0, 0, 0.4018], ["Cd", "3a", 0, 0, 0.5983], ["Zn", "3a", 0, 0, 0.7986], ["Se", "3a", 0, 0, 0.0503], ["Se", "3a", 0, 0, 0.2468], ["Se", "3a", 0, 0, 0.4523], ["Se", "3a", 0, 0, 0.6485], ["Se", "3a", 0, 0, 0.8452]], "relaxed_in": "r²SCAN+rVV10", "starting_structure": "a calculated one from the Alexandria database"}, "ground_state": {"method": "r²SCAN+rVV10", "program": "our DFT code", "energy_above_hull_meV_per_atom": 18, "magnetic_order": "none"}, "notes_on_the_results": {"notes": ["Charges from +1 to −1 were calculated, in a supercell of 70 atoms whose images lie 11.2 Å apart. There, at one mean-value k-point, away from Γ, VASP relaxed 15 defect structures with PBEsol, and then, with r²SCAN+rVV10, the best at each charge that the defect held. A relaxation stops, often at its first step in the second functional, once it is predicted to gain under 4 meV more in the first or 8 meV in the second, and that gain is counted. One that runs out of steps may have up to 50 meV left. The size correction (after Kumagai and Oba) uses a static permittivity of 9.7 to 10.1 by axis. Of three sites it is on the one that is lowest at a charge of +1, by 0.01 and 0.32 eV in PBEsol. Its other charges were started only there, and on another site its levels may differ. Of the five sites that Se has, only three were calculated.", "Aligned by the mean electrostatic potential, HSE06's valence-band top lies 0.27 eV below r²SCAN+rVV10's, and its conduction-band bottom 0.25 eV above r²SCAN+rVV10's, whose gap is 1.04 eV with the supercell's settings. Unless it is said below, a deep level stays put while those edges move, so its depth changes by that edge's shift.", "The level (+1/−1) takes more than one electron at once, but there the charge 0 lies 0.08 eV higher by a hydrogen-like estimate, so near that a negative U isn't shown.", "At a charge of +1, it has 3 Cd at 2.36 Å, where Se had 4 Cd at 2.63 Å (of which 1 Cd is now 3.57 Å away), and lies 0.4 Å off the site. At a charge of −1, it has 3 Cd at 2.20 to 2.57 Å, where Se had 4 Cd at 2.63 Å (of which 1 Cd is now 3.20 Å away), and lies 1.3 Å off the site, and 2 Cd atoms have moved 0.7 to 0.9 Å towards the defect's site.", "These energies put the crystal 18 meV per atom above its competing phases of other formulas, which is within the functional's error, so it is taken as level with them, which narrows the chemical potentials' range or fixes them.", "F₂ is taken as no richer than at 1000 K and 1 bar, and all else is at 0 K. With the Fermi level less than 0.09 eV above the valence-band top its energy is below zero, so it would form until it had pushed the Fermi level back.", "The level (+1/−1) lies so near the conduction-band bottom that the charge −1 may not be stable. Only the nearest neighbours are listed, so longer bonds may be left out.", "The remaining notes are on the crystal's structure and ground state.", "At its size, the gap in r²SCAN+rVV10 is typically 20 to 40% too narrow, by our tests, and can be under half the real one."], "on_the_method": {"known_error": "Twenty donors' levels were 0.15 eV from measured ones on average, but the seven deeper than 0.1 eV were 0.4 off and the worst 1.4; formation energies were 0.5 eV off for Schottky and Frenkel pairs, nearly all in halides, and a like calculation of neutral oxygen vacancies was 0.8 eV off."}}, "run_times": {"this_property": ["Our DFT code, r²SCAN single point, 2 runs (10 atoms): 15 s (49 k-points) and 31 s (169 k-points) on 4 vCPUs (AMD EPYC).", "Our DFT code, r²SCAN single point with band energies, 2 runs (10 atoms, 49 k-points): 15 s (bands at 3 k-points) and 25 s (bands at 28 k-points) on 4 vCPUs (AMD EPYC).", "Our DFT code, HSE06 single point (10 atoms, 64 k-points): 83 s on 16 vCPUs (Intel Xeon).", "Our DFT code, r²SCAN single point with band energies (10 atoms, 100 k-points, bands at 4 k-points): 15 s on 4 vCPUs (Intel Xeon 6975P-C).", "Our DFT code, r²SCAN DFPT Γ-point phonons, permittivity and Born charges with their ground state (10 atoms, 100 k-points, 200-point k-mesh for the density and further k-points of its own for the field's response): 6.9 min on 4 vCPUs (Intel Xeon Platinum 8488C).", "pydefect, finite-size charge corrections, 14 runs: 2 to 3 s each on 4 vCPUs (AMD EPYC), summing to 31 s.", "Its runs, timed or not, include those on the perfect crystal, and any on an element, but not those behind its hull of competing phases."]}}